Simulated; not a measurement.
{"formula": "KBeMnS3", "space_group": "Cmcm", "property": "refractive index and optical absorption", "method": {"name": "r²SCAN by independent particles, moved to HSE06's gap, without excitons, local fields, phonons or spin–orbit coupling", "program": "dft", "known_error": "We have no test on magnets, and in our tests on 54 other crystals with direct gaps over 1.2 eV, it missed the refractive index measured below the gap by 3% on average."}, "notes": ["HSE06 can hold up moments and open a false gap in a compound that is really a metal, as many with one d electron or a mixed valence are.", "The onsets share the error of HSE06's gap. In our tests on 44 magnetic insulators of 3d metals, HSE06 missed the measured gap, mostly an edge of absorption, by 0.7 eV on average, and was usually too wide.", "The remaining notes are on the crystal's structure and ground state.", "r²SCAN can choose the wrong magnetic order, or give one to a crystal that really has none."], "caution": "Some of these results are doubtful; see the notes after them.", "values": {"refractive_index_at_long_wavelengths": 2.39, "electronic_permittivity": 5.7, "refractive_index_at_589_nm": 2.75, "refractive_index_at_589_nm_by_polarisation": {"along a": 3.24, "along b": 2.37, "along c": 2.56}, "birefringence_at_long_wavelengths": 0.377, "birefringence_at_589_nm": 0.876, "abbe_number": null, "onset_of_direct_absorption_at_1_per_μm_eV": 2.17, "onset_above_band_gap_eV": 0.96, "onset_of_direct_absorption_at_10_per_μm_eV": 2.38, "direct_absorption_at_589_nm_per_μm": 0.31, "efficiency_of_an_ideal_solar_cell_0.5_μm_thick_by_direct_absorption_percent": 14.6}, "structure": {"cell": {"a": 3.5, "b": 13.92, "c": 10.023}, "sites": [["K", "4c", 0, 0.2532, 0.25], ["Be", "4c", 0, 0.5218, 0.25], ["Mn", "4a", 0, 0, 0], ["S", "4c", 0, 0.9371, 0.25], ["S", "8f", 0, 0.3952, 0.5705]], "relaxed_in": "r²SCAN", "starting_structure": "a calculated one from the Open Quantum Materials Database"}, "ground_state": {"method": "r²SCAN", "program": "dft", "energy_above_hull_meV_per_atom": 13, "magnetic_order": "antiferromagnetic"}, "notes_on_the_results": {"notes": ["Every transition is moved up by 0.76 eV, which makes the least direct gap 1.23 eV, as in HSE06. That is also its band gap, to within 0.02 eV.", "The transition across r²SCAN's least direct gap is forbidden or nearly so: its Kane energy 2|p|²/m is under 0.01 eV. The first transition at that point whose mean Kane energy is 1 eV or more lies 1.20 eV higher.", "Direct absorption that is under 1 per μm, but can still matter in a thick piece, begins at the least direct gap of 1.23 eV.", "Some polarisation reaches 1 per μm at 2.16 eV, and at 2.43 eV all of them do, a spread of 0.27 eV. By axis, it is first reached at 2.16 eV along a, 2.32 eV along b and 2.43 eV along c.", "Up to 8 eV, the mean ε₂, smoothed by 0.1 eV, has peaks of 3.2 at 2.5 eV, 4.2 at 3.0 eV, 5.8 at 3.9 eV and 4.7 at 4.9 eV.", "Light of 589 nm lies above the direct gap, so the index there is the real part of a complex one, which we haven't tested and which can change fast with the wavelength. The mean index rises by 0.0207 from 656 to 486 nm, for an Abbe number of 84.5, which doesn't count, since the crystal absorbs at or near those wavelengths.", "Sunlight (AM1.5G) offers 39.2 mA/cm² above the band gap of 1.22 eV, of which a film 500 nm thick on a mirror, with no reflection at its front, absorbs 17.7. With only the radiative loss of a perfect absorber with that gap, a film's efficiency would be 14.6%. That is as uncertain as the absorption near the edge.", "The shift exceeds the gap that it corrects, so the strength of the absorption near the edge is uncertain. Where that absorption is strong, the index is uncertain too, even at long wavelengths. In a magnet one shift for all transitions is crude, and those within an ion's own shell, which colour many such crystals, are missing.", "The remaining notes are on the crystal's structure and ground state.", "Without a U, the gap in r²SCAN of a compound with moments on an open d shell can be several times too narrow."]}, "run_times": {"this_property": ["HSE06 single point with band energies (24 atoms, 12 k-points, bands at 7 k-points, spin-polarised): 59 s on 16 vCPUs (Intel Xeon).", "r²SCAN single point with independent-particle optics (24 atoms, 96 k-points, 202 bands, k·p interpolation between the k-points, spin-polarised): 2.5 min on 16 vCPUs (Intel Xeon).", "r²SCAN single point with independent-particle optics (24 atoms, 96 k-points, 1 k-point for the optics, 50 empty bands, spin-polarised): 37 s on 16 vCPUs (Intel Xeon).", "Together these used 66 vCPU-minutes."]}}